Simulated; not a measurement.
{"material": "amorphous SiO₂/largely crystalline HfO₂ with an oxide layer of 50% Pa and 50% Ti, at 3.6×10¹⁴ cations/cm²", "family": "thinner and thicker dipole layers between amorphous silica and largely crystalline hafnia", "design": {"dopant": "Pa", "codopant": "Ti", "share": 50, "cations": 4}, "added_cations_1e14_per_cm2": {"Pa": 1.81, "Ti": 1.81}, "method": "Learned potentials made this structure. NEP89 quenched the two films, and PET-MAD relaxed them, and then, with every mass set to 25 u, melted the middle of the stack at 5000 K, held it at 3200 K for 4.5 ps, cooled it to 1400 K in 9 ps and then to 100 K, and relaxed it. r²SCAN at 500 eV (PAW, Γ point, dipole correction) then relaxed it for up to 12 steps, towards 0.12 eV/Å. Atoms tagged 0 stayed where the potentials put them, and those tagged 2 moved as one body. The undoped stacks' and crystalline oxides' values were calculated beforehand in the DFT code, with the same PAW files. A threshold shift is the vacuum step of a blank, which is the same stack with a layer of HfO₂, less this stack's. The blank's layer has as many cations as this one. What HSE06 adds to the blank is taken from a blank with eight. No cell was tested for whether bonds still join the silica to the hafnia.", "check_against_measurements": "At this dose the method failed its check. With La, Al and Y, mean shifts from the blank were 0.165 V off, where predicting no shift gives 0.166, though the three came out in the measured order. From the stack with no layer, which wasn't the check's zero, they were 0.05 V off. The measured values were interpolated or scaled from other doses, and the other elements and quantities are unchecked at this one. No measured shift was compared for Pa. Measured with Ti alone, in other stacks: about +0.25 V for 1 nm of its oxide (Maeng et al., Applied Physics Letters 96, 082905, 2010).", "limits": "There is no silicon channel, gate metal or fixed charge, and the layer was put at the interface by hand. The potentials have no explicit long-range electrostatics. PET-MAD's energies favour large dipoles more than r²SCAN's do, so it probably exaggerates differences between layers. The slab's free faces can set its gap. The melt's height is fixed by an assumed volume for each oxide, which the added thickness mostly repeats.", "note": "This is one small glass. Its step scatters from glass to glass by 0.6 to 1.2 V, depending on the layer, so only the mean of many is a prediction. A state's shares are as the DFT code divides it among the atoms, and another division would give other shares.", "zero_of_the_shifts": "The blank only adds HfO₂ to HfO₂, which should shift nothing, yet its vacuum step lies 0.21 ± 0.05 V from that of the stack with no layer, for an unknown cause. So the zero of these shifts is unsure by about that much, and those from the blank were mostly more negative than the measured ones. This layer's mean shift is negative from the blank and positive from the stack with no layer, so the calculation doesn't show which way it moves a threshold.", "threshold_shift_of_all_cells_V": {"mean": -0.113, "standard_error": 0.058, "cells": 128, "mean_from_the_stack_with_no_layer": 0.1}, "r2SCAN": {"vacuum_step_hafnia_less_silica_eV": -1.859, "slab_gap_eV": 3.074, "highest_filled_state_shares": {"O": 0.95, "Si": 0.02, "Hf": 0.03, "Ti": 0.0, "Pa": 0.01}, "lowest_empty_state_shares": {"O": 0.13, "Si": 0.0, "Hf": 0.04, "Ti": 0.0, "Pa": 0.83}, "threshold_shift_V": 0.412, "largest_force_left_eV_per_angstrom": 1.086, "dopants": {"Pa": {"effective_coordination_number": 5.14, "oxygen_bond_angstrom": 2.194, "share_of_its_oxygens_on_Si": 0.0, "share_of_its_oxygens_on_Hf": 0.91}, "Ti": {"effective_coordination_number": 3.91, "oxygen_bond_angstrom": 1.825, "share_of_its_oxygens_on_Si": 0.12, "share_of_its_oxygens_on_Hf": 0.75}}, "Si_O_Si_bridges": 46, "oxygens_on_one_Si": 4, "O_O_bonds": 0}, "structure_from_the_learned_potentials": {"cell_angstrom": [10.5, 10.5, 28.0], "elements": "O Si O O O O Si O O O Si O O Si O O Si Si Si O O Si O O O Si Si O Si O O O Si O O Si Si O O Si O Si O Si O O O O Si Si O O Si O O Si O O Si O O O O O O O Si O O O Si O O O Hf O O O O O Hf O O Hf O O Hf O O O Hf O O O Hf O O O Hf O Hf O O O O O O O O O O O Hf O O Hf Hf Hf O O Hf O O Hf Hf Hf Hf Hf Hf Hf O O O Hf Hf Hf O O O O O O Hf O O O O O O O O Ti O Pa O Pa Ti", "tags": "0100100010110011011101001011001101001001100010000001001000010111011011111122122211121122122121122121112221121222221121222221212221111111211112121111111111111", "positions_angstrom": [[7.891, 5.193, 6.363], [9.282, 1.86, 10.447], [6.822, 0.282, 8.092], [1.609, 0.13, 8.043], [1.902, 1.65, 10.316], [0.536, 1.276, 5.921], [8.693, 3.921, 7.027], [8.406, 7.182, 8.064], [3.475, 9.269, 11.749], [0.491, 7.145, 7.956], [8.799, 4.832, 10.099], [7.779, 1.692, 9.904], [2.058, 3.404, 5.413], [9.74, 7.282, 9.003], [9.875, 6.066, 10.086], [6.689, 8.42, 9.902], [4.563, 2.6, 8.301], [2.427, 8.189, 11.218], [2.158, 5.221, 11.506], [7.397, 5.649, 10.421], [5.439, 8.671, 7.796], [9.977, 9.396, 11.283], [3.94, 5.146, 5.274], [1.858, 6.798, 5.683], [2.432, 5.328, 9.868], [4.308, 0.776, 5.973], [6.32, 6.912, 10.492], [9.142, 8.82, 12.523], [6.03, 9.64, 8.946], [7.02, 7.79, 5.89], [5.819, 9.88, 12.423], [1.016, 8.912, 11.501], [7.302, 1.797, 8.359], [9.636, 8.702, 9.821], [4.41, 7.724, 5.528], [0.564, 7.515, 6.36], [5.88, 8.376, 13.14], [9.622, 7.086, 5.732], [4.414, 2.258, 5.224], [3.172, 2.415, 11.024], [9.724, 0.549, 11.331], [1.221, 1.483, 8.845], [6.127, 2.892, 8.399], [3.434, 6.524, 6.01], [6.105, 7.178, 12.093], [3.928, 3.719, 7.347], [5.436, 10.142, 5.615], [4.317, 1.161, 7.564], [8.194, 6.815, 6.484], [3.628, 3.622, 5.758], [8.135, 2.38, 7.075], [1.759, 6.802, 14.257], [0.884, 2.815, 6.342], [3.536, 6.479, 7.62], [10.143, 1.624, 9.097], [1.424, 10.497, 6.421], [8.848, 4.271, 8.587], [2.868, 0.084, 5.685], [5.616, 8.594, 6.179], [9.264, 3.467, 10.954], [0.703, 9.109, 6.102], [7.163, 6.547, 16.819], [0.806, 5.078, 12.41], [5.033, 10.441, 9.938], [10.112, 3.799, 6.254], [4.072, 2.822, 9.78], [3.418, 6.489, 9.219], [1.507, 2.741, 7.858], [4.937, 6.376, 9.828], [7.008, 8.573, 14.292], [4.59, 10.384, 11.497], [2.747, 7.92, 9.644], [9.485, 6.566, 14.474], [4.804, 1.335, 17.358], [10.087, 0.612, 21.247], [8.339, 9.996, 20.96], [0.081, 3.283, 18.819], [6.587, 9.674, 22.771], [8.338, 7.272, 20.768], [8.334, 2.022, 20.76], [8.319, 9.94, 18.324], [9.673, 8.518, 18.817], [3.76, 7.025, 16.419], [4.836, 8.526, 22.349], [0.797, 4.743, 15.846], [6.274, 0.91, 14.921], [1.336, 8.528, 22.352], [1.335, 4.75, 20.962], [7.359, 3.518, 15.364], [4.836, 9.997, 20.957], [8.336, 3.273, 22.346], [5.396, 9.126, 17.019], [8.337, 4.747, 20.96], [8.825, 9.478, 16.39], [8.621, 2.717, 18.761], [3.087, 1.981, 22.716], [3.091, 7.232, 22.725], [8.638, 4.616, 17.883], [6.586, 5.861, 21.251], [1.096, 10.051, 17.738], [5.025, 9.913, 15.288], [3.157, 0.824, 19.202], [4.834, 4.749, 20.961], [6.583, 7.233, 22.719], [6.585, 1.981, 22.714], [4.869, 4.6, 17.44], [6.63, 0.458, 19.179], [4.832, 7.274, 20.765], [3.389, 8.644, 18.783], [4.834, 2.023, 20.76], [10.083, 1.98, 22.719], [1.336, 9.998, 20.959], [3.086, 0.612, 21.245], [1.333, 7.276, 20.77], [6.556, 5.918, 19.203], [8.299, 6.821, 18.551], [8.338, 8.526, 22.351], [1.324, 1.564, 18.5], [3.085, 9.674, 22.772], [1.333, 2.025, 20.762], [4.835, 3.273, 22.346], [10.088, 9.672, 22.775], [10.084, 7.23, 22.728], [1.223, 8.314, 18.772], [10.086, 5.863, 21.254], [10.451, 0.28, 15.98], [1.334, 3.276, 22.348], [6.588, 0.61, 21.244], [3.085, 5.864, 21.253], [6.864, 4.602, 16.932], [7.083, 8.442, 18.702], [2.629, 3.268, 18.315], [0.89, 1.88, 16.619], [4.628, 2.851, 18.552], [4.8, 10.213, 18.566], [9.012, 8.449, 14.452], [6.585, 4.422, 22.774], [6.654, 3.174, 18.544], [9.844, 0.836, 19.163], [9.235, 1.092, 14.584], [2.914, 5.952, 19.055], [10.085, 4.421, 22.776], [2.285, 8.193, 15.522], [3.084, 4.422, 22.776], [8.417, 1.439, 17.166], [2.71, 6.731, 11.908], [3.99, 1.333, 11.924], [4.554, 8.337, 14.085], [3.107, 10.016, 15.542], [0.496, 9.2, 14.892], [1.25, 7.322, 17.095], [0.499, 5.612, 14.186], [2.87, 3.764, 11.862], [4.745, 6.899, 18.131], [10.308, 6.106, 19.107], [1.178, 4.908, 17.864], [7.75, 1.757, 15.376]]}, "structure_after_r2SCAN": {"cell_angstrom": [10.5, 10.5, 28.0], "elements": "O Si O O O O Si O O O Si O O Si O O Si Si Si O O Si O O O Si Si O Si O O O Si O O Si Si O O Si O Si O Si O O O O Si Si O O Si O O Si O O Si O O O O O O O Si O O O Si O O O Hf O O O O O Hf O O Hf O O Hf O O O Hf O O O Hf O O O Hf O Hf O O O O O O O O O O O Hf O O Hf Hf Hf O O Hf O O Hf Hf Hf Hf Hf Hf Hf O O O Hf Hf Hf O O O O O O Hf O O O O O O O O Ti O Pa O Pa Ti", "tags": "0100100010110011011101001011001101001001100010000001001000010111011011111122122211121122122121122121112221121222221121222221212221111111211112121111111111111", "positions_angstrom": [[7.891, 5.193, 6.363], [9.278, 1.889, 10.434], [6.822, 0.282, 8.092], [1.609, 0.13, 8.043], [1.9, 1.673, 10.318], [0.536, 1.276, 5.921], [8.693, 3.921, 7.027], [8.406, 7.182, 8.064], [3.629, 9.192, 11.808], [0.491, 7.145, 7.956], [8.798, 4.846, 10.099], [7.779, 1.711, 9.897], [2.058, 3.404, 5.413], [9.74, 7.282, 9.003], [9.886, 6.068, 10.079], [6.72, 8.434, 9.89], [4.563, 2.6, 8.301], [2.49, 8.267, 11.148], [2.166, 5.249, 11.475], [7.41, 5.679, 10.455], [5.439, 8.671, 7.796], [10.06, 9.459, 11.222], [3.94, 5.146, 5.274], [1.858, 6.798, 5.683], [2.452, 5.362, 9.846], [4.308, 0.776, 5.973], [6.334, 6.948, 10.514], [9.367, 8.806, 12.506], [6.03, 9.64, 8.946], [7.02, 7.79, 5.89], [5.837, 10.01, 12.66], [1.158, 9.153, 11.326], [7.302, 1.797, 8.359], [9.657, 8.707, 9.806], [4.41, 7.724, 5.528], [0.564, 7.515, 6.36], [6.07, 8.43, 13.242], [9.622, 7.086, 5.732], [4.414, 2.258, 5.224], [3.175, 2.421, 11.033], [9.707, 0.584, 11.316], [1.221, 1.483, 8.845], [6.127, 2.892, 8.399], [3.434, 6.524, 6.01], [6.089, 7.284, 12.103], [3.928, 3.719, 7.347], [5.436, 10.142, 5.615], [4.317, 1.161, 7.564], [8.194, 6.815, 6.484], [3.628, 3.622, 5.758], [8.135, 2.38, 7.075], [2.12, 6.441, 14.243], [0.884, 2.815, 6.342], [3.536, 6.479, 7.62], [10.142, 1.638, 9.088], [1.424, 10.497, 6.421], [8.848, 4.271, 8.587], [2.868, 0.084, 5.685], [5.616, 8.594, 6.179], [9.253, 3.482, 10.953], [0.703, 9.109, 6.102], [7.489, 6.496, 16.684], [0.803, 5.04, 12.347], [5.113, 10.441, 10.031], [10.112, 3.799, 6.254], [4.092, 2.784, 9.791], [3.457, 6.512, 9.212], [1.507, 2.741, 7.858], [4.959, 6.384, 9.853], [7.337, 8.443, 14.232], [4.656, 10.4, 11.588], [2.841, 7.978, 9.595], [9.735, 6.541, 14.492], [5.061, 1.183, 17.043], [10.468, 0.663, 21.104], [8.72, 10.047, 20.817], [0.466, 3.307, 18.568], [6.968, 9.725, 22.628], [8.719, 7.324, 20.625], [8.716, 2.074, 20.617], [8.795, 9.99, 18.13], [10.07, 8.529, 18.694], [4.118, 6.82, 16.289], [5.217, 8.578, 22.206], [0.935, 4.623, 15.826], [6.789, 0.844, 14.911], [1.717, 8.58, 22.209], [1.717, 4.801, 20.819], [7.946, 3.432, 15.25], [5.217, 10.048, 20.814], [8.717, 3.325, 22.203], [5.502, 9.109, 16.826], [8.718, 4.799, 20.817], [9.443, 9.543, 16.264], [8.985, 2.747, 18.631], [3.469, 2.032, 22.573], [3.472, 7.284, 22.582], [8.958, 4.668, 17.811], [6.968, 5.912, 21.108], [1.526, 10.05, 17.672], [5.156, 10.261, 15.323], [3.616, 0.86, 19.045], [5.215, 4.8, 20.818], [6.964, 7.284, 22.576], [6.967, 2.033, 22.571], [5.278, 4.528, 17.282], [6.985, 0.492, 19.019], [5.214, 7.325, 20.622], [3.792, 8.598, 18.688], [5.215, 2.074, 20.617], [10.464, 2.031, 22.576], [1.717, 10.049, 20.816], [3.467, 0.663, 21.102], [1.714, 7.327, 20.627], [6.922, 5.968, 19.062], [8.657, 6.867, 18.4], [8.719, 8.577, 22.208], [1.722, 1.566, 18.373], [3.466, 9.726, 22.629], [1.714, 2.076, 20.619], [5.216, 3.325, 22.203], [10.469, 9.724, 22.632], [10.465, 7.282, 22.585], [1.623, 8.262, 18.629], [10.467, 5.915, 21.111], [11.362, 0.144, 15.723], [1.716, 3.327, 22.205], [6.969, 0.662, 21.101], [3.466, 5.915, 21.11], [7.273, 4.541, 16.744], [7.461, 8.518, 18.4], [3.046, 3.31, 18.267], [1.509, 1.862, 16.492], [5.0, 2.75, 18.322], [5.202, 10.132, 18.473], [9.366, 8.478, 14.448], [6.967, 4.473, 22.631], [7.01, 3.13, 18.362], [10.24, 0.876, 19.03], [9.921, 0.977, 14.545], [3.309, 5.981, 18.92], [10.467, 4.472, 22.633], [2.737, 7.985, 15.238], [3.465, 4.473, 22.633], [8.764, 1.474, 17.068], [2.621, 6.8, 11.855], [3.963, 1.331, 11.966], [4.763, 8.404, 14.25], [3.072, 10.129, 15.294], [0.921, 8.902, 14.692], [1.679, 7.275, 16.94], [0.655, 5.487, 14.175], [2.914, 3.802, 11.838], [5.117, 6.843, 17.968], [10.725, 6.121, 18.956], [1.591, 4.916, 17.725], [8.359, 1.653, 15.238]]}, "run_times": ["melt and quench of 2 cells with the learned potential PET-MAD, 64 runs (157 atoms): 2,881 to 5,072 s each on 4 vCPUs (AMD EPYC, Intel Xeon).", "r²SCAN relaxation, 128 runs (157 atoms): 194 to 1,286 s each on 16 vCPUs (AMD EPYC, Intel Xeon).", "HSE06 single point, 4 runs (157 atoms): 409 to 692 s each on 16 vCPUs (AMD EPYC)."]}